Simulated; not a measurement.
{"formula": "Ca2CuGe3", "space_group": "Pmm2", "property": "Bader charges", "method": {"name": "r²SCAN, with Bader's analysis of the density", "program": "our DFT code", "known_error": "In our tests on over 100 crystals, our DFT code's and VASP's mean charges of an element differed by 0.01 e in the median, and by about 0.3 e at most, in perchlorates, where our DFT code's match a calculation with all the electrons."}, "notes": ["Sites are numbered by element in the order of the structure's list, and are given only where an element's atoms differ by 0.05 e or more.", "A Bader charge is not an oxidation state: in a salt it's usually smaller, and in an alloy it also counts how the atoms share the space.", "Our own script averages the atoms' charges, and gives any maximum of the density on a bond between two like atoms of a non-metal or metalloid to those atoms.", "Electrons between the atoms, as in an electride, count as an atom's unless the density has a maximum there."], "structure": {"cell": {"a": 4.178, "b": 4.336, "c": 7.132}, "sites": [["Ca", "1a", 0, 0, 0], ["Ca", "1c", 0.5, 0, 0.4971], ["Cu", "1b", 0, 0.5, 0.3204], ["Ge", "1b", 0, 0.5, 0.6469], ["Ge", "1d", 0.5, 0.5, 0.1809], ["Ge", "1d", 0.5, 0.5, 0.8386]], "relaxed_in": "r²SCAN", "starting_structure": "a calculated one from the Alexandria database"}, "values": {"mean_charges_e": {"Ca": 1.41, "Cu": -0.45, "Ge": -0.79}, "charges_of_unlike_sites_e": {"Ge1": -0.77, "Ge2": -0.83, "Ge3": -0.77}, "mean_basin_volumes_Å3": {"Ca": 14.5, "Cu": 19.9, "Ge": 26.8}}, "ground_state": {"method": "r²SCAN", "program": "our DFT code", "energy_above_hull_meV_per_atom": 40, "magnetic_order": "none"}, "repeats": [{"of": "Bader's analysis", "report": ["The program critic2 divided VASP's r²SCAN density of our DFT code's structure among the atoms by Bader's method.", "Bader charges, in e, as each element's mean: Ca +1.40, Cu −0.46 and Ge −0.78.", "Where an element's atoms differ, their charges by site are: Ge1 −0.76, Ge2 −0.82 and Ge3 −0.76."]}], "notes_on_the_results": {"notes": ["The remaining notes are on the crystal's structure and ground state.", "The crystal lies 40 meV per atom above another structure of this formula, one from Alexandria in space group Fmmm."]}, "run_times": {"this_property": ["Our DFT code, r²SCAN single point with Bader charges (6 atoms, 640 k-points): 46 s on 4 vCPUs (Intel Xeon)."]}}